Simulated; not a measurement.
{"material": "amorphous SiO₂/largely crystalline HfO₂ with an oxide layer of 75% Sn and 25% Lu", "family": "dipole layers between amorphous silica and largely crystalline hafnia", "design": {"dopant": "Lu", "codopant": "Sn", "share": 75}, "added_cations_1e14_per_cm2": {"Lu": 1.81, "Sn": 5.44}, "method": "Learned potentials made this structure. NEP89 quenched the two films, and PET-MAD relaxed them, and then, with every mass set to 25 u, melted the middle of the stack at 5000 K, held it at 3200 K for 4.5 ps, cooled it to 1400 K in 9 ps and then to 100 K, and relaxed it. r²SCAN at 500 eV (PAW, Γ point, dipole correction) then relaxed it for up to 12 steps, towards 0.12 eV/Å. Atoms tagged 0 stayed where the potentials put them, and those tagged 2 moved as one body. The undoped stacks' and crystalline oxides' values were calculated beforehand in the DFT code, with the same PAW files. A threshold shift is the vacuum step of a blank, which is the same stack with a layer of HfO₂, less this stack's.", "check_against_measurements": "This method missed its check: for six elements, differences between mean shifts were 0.32 V off, where 0.25 was allowed and predicting no change gives 0.44. That supports a large change's direction, and not its size. The other quantities are unchecked. No measured shift was compared for Lu. No measured shift was compared for Sn.", "limits": "There is no silicon channel, gate metal or fixed charge, and the layer was put at the interface by hand. The potentials have no explicit long-range electrostatics. PET-MAD's energies favour large dipoles more than r²SCAN's do, so it probably exaggerates differences between layers. The slab's free faces can set its gap. The melt's height is fixed by an assumed volume for each oxide, which the added thickness mostly repeats.", "note": "This is one small glass. Its step scatters from glass to glass by 0.6 to 1.2 V, depending on the layer, so only the mean of many is a prediction. A state's shares are as the DFT code divides it among the atoms, and another division would give other shares.", "zero_of_the_shifts": "The blank only adds HfO₂ to HfO₂, which should shift nothing, yet its vacuum step lies 0.26 ± 0.05 V from that of the stack with no layer, for an unknown cause. So the zero of these shifts is unsure by about that much, and those from the blank were mostly more negative than the measured ones. This layer's mean shift is negative from the blank and positive from the stack with no layer, so the calculation doesn't show which way it moves a threshold.", "threshold_shift_of_all_cells_V": {"mean": -0.09, "standard_error": 0.071, "cells": 122, "mean_from_the_stack_with_no_layer": 0.162}, "r2SCAN": {"vacuum_step_hafnia_less_silica_eV": -1.234, "slab_gap_eV": 2.475, "highest_filled_state_shares": {"O": 0.94, "Si": 0.01, "Hf": 0.04, "Sn": 0.01, "Lu": 0.0}, "lowest_empty_state_shares": {"O": 0.58, "Si": 0.01, "Hf": 0.04, "Sn": 0.36, "Lu": 0.01}, "threshold_shift_V": -0.118, "largest_force_left_eV_per_angstrom": 2.763, "dopants": {"Lu": {"effective_coordination_number": 4.15, "oxygen_bond_angstrom": 2.175, "share_of_its_oxygens_on_Si": 0.78, "share_of_its_oxygens_on_Hf": 0.33}, "Sn": {"effective_coordination_number": 4.79, "oxygen_bond_angstrom": 2.016, "share_of_its_oxygens_on_Si": 0.22, "share_of_its_oxygens_on_Hf": 0.74}}, "Si_O_Si_bridges": 42, "oxygens_on_one_Si": 12, "O_O_bonds": 0}, "structure_from_the_learned_potentials": {"cell_angstrom": [10.5, 10.5, 29.0], "elements": "O O O O Si O O Si O Si O Si O O O O O Si Si O O Si Si Si O Si O O O Si O O O Si Si O O O Si O Si O O Si O Si O O Si O O O O O Si O O O O O O Si O Si Si O O O Si O O Si O O Hf O O O O O Hf O Hf Hf O O O Hf Hf O Hf Hf O O Hf Hf O O O O O O O O O Hf O O Hf Hf O O O O O O O Hf O O O Hf Hf Hf O Hf Hf O O O Hf O O O Hf O O O Hf O Hf O Hf O Sn O Lu O O O O Sn Lu O Sn O Sn O Sn O O O O O Sn O O", "tags": "11101010110011101010101001111111010100000111000000000001100111001111000111221212221211212222211111112212122121221211212111211122221221122111212211111111111111111111111", "positions_angstrom": [[3.208, 5.128, 11.508], [7.365, 7.991, 9.637], [6.657, 5.027, 15.952], [5.884, 2.443, 5.432], [0.431, 0.271, 10.584], [0.564, 1.267, 5.347], [6.745, 1.451, 12.158], [8.22, 1.629, 8.232], [9.198, 6.286, 9.544], [4.216, 5.261, 10.244], [4.979, 0.571, 7.198], [3.121, 4.092, 7.615], [6.089, 9.193, 11.744], [0.39, 9.432, 9.625], [1.391, 7.097, 14.488], [8.508, 2.124, 5.192], [6.977, 6.474, 11.88], [9.2, 8.319, 5.809], [1.441, 8.39, 8.929], [8.0, 7.351, 5.203], [5.77, 0.76, 9.911], [5.835, 0.018, 8.45], [7.276, 7.953, 11.25], [1.862, 1.843, 8.709], [3.276, 1.653, 5.563], [4.27, 7.914, 8.945], [8.313, 2.16, 9.725], [3.286, 4.93, 8.96], [0.638, 4.681, 10.873], [1.885, 4.289, 11.93], [6.805, 3.98, 13.051], [1.19, 6.874, 9.42], [7.012, 6.582, 7.48], [0.14, 6.198, 10.427], [3.934, 6.487, 6.102], [2.957, 8.754, 9.373], [9.583, 1.3, 7.429], [5.411, 6.386, 5.408], [4.66, 1.943, 6.382], [0.157, 7.94, 5.16], [6.974, 6.236, 5.879], [8.665, 8.445, 11.782], [3.161, 1.776, 9.691], [6.9, 5.674, 13.379], [1.915, 0.639, 7.618], [9.534, 1.0, 5.825], [1.792, 3.168, 7.747], [2.84, 7.321, 5.243], [8.152, 7.243, 8.44], [7.395, 0.229, 8.044], [2.162, 9.77, 5.357], [4.149, 7.168, 7.544], [7.429, 4.682, 5.561], [3.195, 5.057, 6.327], [1.643, 8.293, 5.74], [1.856, 0.186, 11.363], [4.676, 6.835, 10.082], [9.048, 9.944, 5.558], [7.467, 2.858, 7.474], [0.449, 7.012, 11.856], [2.323, 2.711, 11.946], [5.742, 0.328, 11.464], [4.41, 3.12, 7.471], [1.981, 0.748, 5.972], [2.917, 1.38, 11.264], [0.571, 1.607, 9.656], [5.389, 9.028, 8.695], [9.752, 0.453, 11.67], [7.337, 3.072, 5.866], [9.196, 7.953, 7.412], [1.437, 8.235, 7.337], [1.482, 7.698, 12.926], [2.571, 6.239, 19.478], [0.346, 3.331, 20.238], [2.096, 0.54, 23.412], [0.344, 6.938, 23.836], [3.69, 0.602, 19.479], [2.1, 9.786, 21.828], [6.878, 0.745, 19.351], [5.597, 9.794, 21.824], [9.095, 0.541, 23.41], [5.596, 7.266, 22.025], [9.027, 0.199, 19.771], [5.596, 0.543, 23.409], [2.177, 8.971, 17.931], [3.449, 9.559, 15.218], [5.596, 2.017, 22.019], [1.862, 8.655, 15.921], [7.347, 8.38, 22.308], [7.347, 4.498, 23.781], [5.596, 5.793, 23.413], [0.348, 3.126, 22.31], [3.848, 4.497, 23.785], [9.19, 9.297, 18.398], [3.611, 7.457, 18.438], [7.263, 2.078, 17.609], [10.31, 5.697, 19.186], [0.067, 4.986, 16.073], [8.382, 3.99, 17.622], [2.398, 3.377, 17.995], [0.346, 4.496, 23.781], [9.097, 7.262, 22.015], [2.913, 6.903, 16.525], [7.349, 6.94, 23.835], [5.082, 8.992, 17.993], [7.347, 3.13, 22.307], [2.096, 7.259, 22.022], [5.103, 6.077, 18.175], [3.845, 8.378, 22.312], [9.095, 4.066, 19.514], [7.347, 9.748, 23.783], [0.345, 9.745, 23.779], [8.969, 1.902, 18.716], [2.096, 2.009, 22.02], [5.073, 1.35, 16.992], [3.826, 8.579, 20.204], [3.844, 6.939, 23.84], [5.928, 4.796, 19.671], [9.098, 2.012, 22.02], [7.686, 5.854, 19.628], [3.882, 3.591, 20.147], [1.939, 4.433, 19.646], [3.846, 3.129, 22.31], [1.818, 5.256, 15.268], [0.104, 9.505, 15.942], [1.93, 9.882, 19.748], [2.096, 5.789, 23.414], [5.596, 4.544, 21.826], [3.846, 1.689, 23.836], [3.848, 9.747, 23.785], [5.047, 6.021, 15.968], [7.345, 1.69, 23.834], [9.094, 9.789, 21.825], [7.646, 2.429, 15.578], [5.66, 9.771, 19.732], [9.097, 4.539, 21.824], [0.346, 1.687, 23.839], [7.363, 8.624, 20.176], [9.14, 7.338, 19.294], [5.475, 6.309, 13.856], [9.096, 5.792, 23.407], [5.59, 0.346, 14.326], [0.347, 8.375, 22.307], [2.099, 4.538, 21.829], [3.984, 2.296, 18.437], [3.036, 7.837, 12.62], [7.104, 3.283, 10.92], [8.201, 9.436, 14.472], [8.71, 7.18, 17.118], [5.467, 4.272, 10.324], [0.889, 9.168, 13.313], [8.732, 9.142, 16.415], [4.744, 8.481, 13.586], [8.294, 5.949, 14.162], [8.617, 5.341, 16.116], [7.273, 10.473, 16.788], [6.506, 2.089, 14.107], [5.583, 8.097, 15.546], [9.515, 9.585, 13.084], [5.734, 3.346, 18.269], [1.49, 4.614, 13.443], [0.47, 0.601, 19.838], [0.288, 8.389, 20.212], [4.246, 0.716, 11.957], [5.318, 10.0, 16.228], [7.303, 3.391, 20.261], [3.713, 4.657, 15.477]]}, "structure_after_r2SCAN": {"cell_angstrom": [10.5, 10.5, 29.0], "elements": "O O O O Si O O Si O Si O Si O O O O O Si Si O O Si Si Si O Si O O O Si O O O Si Si O O O Si O Si O O Si O Si O O Si O O O O O Si O O O O O O Si O Si Si O O O Si O O Si O O Hf O O O O O Hf O Hf Hf O O O Hf Hf O Hf Hf O O Hf Hf O O O O O O O O O Hf O O Hf Hf O O O O O O O Hf O O O Hf Hf Hf O Hf Hf O O O Hf O O O Hf O O O Hf O Hf O Hf O Sn O Lu O O O O Sn Lu O Sn O Sn O Sn O O O O O Sn O O", "tags": "11101010110011101010101001111111010100000111000000000001100111001111000111221212221211212222211111112212122121221211212111211122221221122111212211111111111111111111111", "positions_angstrom": [[3.095, 5.091, 11.533], [7.543, 8.092, 9.687], [6.245, 5.457, 15.62], [5.884, 2.443, 5.432], [0.343, 0.3, 10.529], [0.564, 1.267, 5.347], [6.594, 1.599, 11.993], [8.22, 1.629, 8.232], [9.118, 6.157, 9.429], [4.094, 5.292, 10.266], [4.979, 0.571, 7.198], [3.121, 4.092, 7.615], [6.025, 9.3, 11.62], [0.34, 9.442, 9.6], [0.853, 7.108, 14.347], [8.508, 2.124, 5.192], [6.956, 6.539, 11.712], [9.2, 8.319, 5.809], [1.402, 8.396, 8.926], [8.0, 7.351, 5.203], [5.662, 0.848, 9.811], [5.835, 0.018, 8.45], [7.261, 8.071, 11.287], [1.862, 1.843, 8.709], [3.276, 1.653, 5.563], [4.236, 7.936, 8.94], [8.273, 2.211, 9.714], [3.213, 4.955, 8.952], [0.564, 4.661, 10.866], [1.768, 4.27, 11.993], [6.746, 4.133, 12.965], [1.111, 6.885, 9.41], [7.012, 6.582, 7.48], [0.035, 6.135, 10.34], [3.934, 6.487, 6.102], [2.919, 8.787, 9.35], [9.583, 1.3, 7.429], [5.411, 6.386, 5.408], [4.66, 1.943, 6.382], [0.157, 7.94, 5.16], [6.974, 6.236, 5.879], [8.398, 8.614, 12.168], [3.114, 1.812, 9.73], [6.694, 5.815, 13.238], [1.915, 0.639, 7.618], [9.534, 1.0, 5.825], [1.792, 3.168, 7.747], [2.84, 7.321, 5.243], [8.152, 7.243, 8.44], [7.395, 0.229, 8.044], [2.162, 9.77, 5.357], [4.149, 7.168, 7.544], [7.429, 4.682, 5.561], [3.195, 5.057, 6.327], [1.643, 8.293, 5.74], [1.726, 0.206, 11.372], [4.543, 6.878, 10.128], [9.048, 9.944, 5.558], [7.467, 2.858, 7.474], [0.075, 7.024, 11.724], [2.244, 2.693, 12.007], [5.658, 0.426, 11.348], [4.41, 3.12, 7.471], [1.981, 0.748, 5.972], [2.816, 1.376, 11.278], [0.541, 1.629, 9.614], [5.414, 9.01, 8.725], [9.627, 0.54, 11.551], [7.337, 3.072, 5.866], [9.196, 7.953, 7.412], [1.437, 8.235, 7.337], [1.084, 7.686, 12.815], [2.042, 6.778, 19.292], [-0.335, 3.867, 19.891], [1.331, 1.109, 23.066], [-0.421, 7.507, 23.49], [2.837, 1.211, 19.019], [1.335, 10.355, 21.481], [6.149, 1.321, 19.09], [4.832, 10.363, 21.478], [8.33, 1.11, 23.064], [4.832, 7.836, 21.679], [8.349, 0.731, 19.454], [4.831, 1.112, 23.062], [1.409, 9.382, 17.544], [2.84, 9.814, 14.911], [4.831, 2.586, 21.672], [1.256, 8.853, 15.533], [6.582, 8.949, 21.962], [6.582, 5.067, 23.435], [4.831, 6.362, 23.066], [-0.417, 3.695, 21.964], [3.083, 5.066, 23.438], [8.535, 9.865, 18.022], [2.966, 7.973, 18.113], [6.553, 2.679, 17.42], [9.639, 6.27, 18.916], [-0.388, 5.334, 16.11], [7.647, 4.589, 17.473], [1.775, 4.243, 17.406], [-0.419, 5.065, 23.435], [8.332, 7.831, 21.669], [2.343, 7.268, 16.288], [6.584, 7.509, 23.488], [4.337, 9.522, 17.661], [6.582, 3.699, 21.961], [1.331, 7.828, 21.675], [4.555, 6.697, 17.866], [3.08, 8.947, 21.965], [8.396, 4.621, 19.297], [6.582, 10.317, 23.436], [-0.42, 10.315, 23.432], [8.268, 2.456, 18.497], [1.332, 2.578, 21.674], [4.39, 1.856, 16.759], [3.086, 9.199, 19.859], [3.079, 7.508, 23.494], [5.245, 5.41, 19.358], [8.333, 2.581, 21.674], [6.985, 6.437, 19.394], [3.032, 4.063, 19.771], [1.181, 5.06, 19.262], [3.081, 3.698, 21.963], [1.439, 5.35, 15.326], [-0.737, 9.555, 15.337], [1.251, 10.436, 19.356], [1.331, 6.358, 23.067], [4.831, 5.114, 21.48], [3.081, 2.258, 23.49], [3.083, 10.316, 23.439], [4.687, 6.486, 15.676], [6.58, 2.26, 23.487], [8.329, 10.359, 21.478], [7.38, 2.832, 15.588], [4.96, 10.327, 19.382], [8.332, 5.108, 21.477], [-0.419, 2.256, 23.493], [6.634, 9.205, 19.808], [8.45, 7.877, 18.98], [5.288, 6.641, 13.548], [8.331, 6.361, 23.061], [5.044, 0.834, 14.142], [-0.418, 8.944, 21.961], [1.334, 5.107, 21.482], [3.226, 2.929, 18.009], [2.65, 7.75, 12.532], [7.085, 3.488, 10.861], [7.877, 10.926, 14.188], [8.05, 7.685, 16.822], [5.376, 4.345, 10.299], [0.641, 9.227, 13.203], [7.906, 9.66, 16.126], [4.352, 8.727, 13.2], [8.061, 6.26, 14.016], [8.205, 5.741, 15.934], [6.497, 10.918, 16.561], [6.684, 1.949, 14.018], [5.178, 8.599, 15.215], [9.323, 9.975, 13.143], [4.98, 3.989, 17.928], [1.254, 4.57, 13.483], [-0.23, 1.129, 19.509], [-0.489, 8.953, 19.876], [4.116, 0.553, 11.845], [4.571, 10.496, 15.895], [6.545, 3.934, 19.909], [3.411, 5.112, 15.243]]}, "run_times": ["melt and quench of 2 cells with the learned potential PET-MAD, 64 runs (167 atoms): 2,305 to 6,877 s each on 4 vCPUs (AMD EPYC, Intel Xeon).", "r²SCAN relaxation, 128 runs (167 atoms): 154 to 1,148 s each on 16 vCPUs (AMD EPYC, Intel Xeon).", "HSE06 single point, 4 runs (167 atoms): 559 to 958 s each on 16 vCPUs (AMD EPYC, Intel Xeon)."]}